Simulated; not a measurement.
{"formula": "Ti13Ge3", "space_group": "Pmm2", "property": "electric field gradients and quadrupole couplings", "method": {"name": "r²SCAN", "program": "dft", "known_error": "In our tests on 74 crystals, none a known magnet or with a U, 83 quadrupole couplings lay typically 10% from the measured ones, but small ones can be far off, and in four salts with nearly degenerate d orbitals Fe's Mössbauer splittings were mostly 1.6 to 3 times too large."}, "notes": ["The gradients are for atoms at rest. Vzz is the tensor's principal value of largest size. A coupling is the size of eQVzz/h, for the isotope's tabulated quadrupole moment Q (Stone, IAEA, INDC(NDS)-0833, 2021). A site's number counts its element's sites in the structure's order.", "The gradients are those of the magnetic state, whose order, uneven filling of the orbitals or slight distortion can give a site a gradient or an asymmetry that the structure's symmetry forbids. Where it makes a site's atoms differ, the largest is given. An NQR line leaves out the hyperfine field of that order, which would split it."], "caution": "Some of these results are doubtful; see the notes after them.", "values": {"sites": {"Ti1": {"Vzz_1e21_V_per_m2": 3.24, "asymmetry": 0.05, "Vzz_axis": "along b (towards a neighbouring Ge)", "isotope": "49Ti", "quadrupole_coupling_size_MHz": 19.3, "highest_NQR_line_MHz": 4.14}, "Ti2": {"Vzz_1e21_V_per_m2": 2.28, "asymmetry": 0.7, "Vzz_axis": "along a", "isotope": "49Ti", "quadrupole_coupling_size_MHz": 13.6, "highest_NQR_line_MHz": 2.76}, "Ti3": {"Vzz_1e21_V_per_m2": -2.17, "asymmetry": 0.03, "Vzz_axis": "along b (towards a neighbouring Ti)", "isotope": "49Ti", "quadrupole_coupling_size_MHz": 12.9, "highest_NQR_line_MHz": 2.77}, "Ti4": {"Vzz_1e21_V_per_m2": 2.85, "asymmetry": 0.16, "Vzz_axis": "along b", "isotope": "49Ti", "quadrupole_coupling_size_MHz": 17.0, "highest_NQR_line_MHz": 3.64}, "Ti5": {"Vzz_1e21_V_per_m2": 2.23, "asymmetry": 0.44, "Vzz_axis": "along b (towards a neighbouring Ge)", "isotope": "49Ti", "quadrupole_coupling_size_MHz": 13.3, "highest_NQR_line_MHz": 2.8}, "Ti6": {"Vzz_1e21_V_per_m2": -1.85, "asymmetry": 0.84, "Vzz_axis": "towards a neighbouring Ti", "isotope": "49Ti", "quadrupole_coupling_size_MHz": 11.1, "highest_NQR_line_MHz": 2.19}, "Ti7": {"Vzz_1e21_V_per_m2": 2.45, "asymmetry": 0.68, "Vzz_axis": "along its bonds to Ge and Ti", "isotope": "49Ti", "quadrupole_coupling_size_MHz": 14.6, "highest_NQR_line_MHz": 2.98}, "Ti8": {"Vzz_1e21_V_per_m2": 2.63, "asymmetry": 0.61, "Vzz_axis": "towards a neighbouring Ge", "isotope": "49Ti", "quadrupole_coupling_size_MHz": 15.7, "highest_NQR_line_MHz": 3.24}, "Ti9": {"Vzz_1e21_V_per_m2": 3.66, "asymmetry": 0.75, "Vzz_axis": "towards a neighbouring Ge", "isotope": "49Ti", "quadrupole_coupling_size_MHz": 21.8, "highest_NQR_line_MHz": 4.4}, "Ge1": {"Vzz_1e21_V_per_m2": 2.89, "asymmetry": 0.47, "isotope": "73Ge", "quadrupole_coupling_size_MHz": 13.7, "highest_NQR_line_MHz": 2.24}, "Ge2": {"Vzz_1e21_V_per_m2": -1.91, "asymmetry": 0.62, "isotope": "73Ge", "quadrupole_coupling_size_MHz": 9.06, "highest_NQR_line_MHz": 1.46}, "Ge3": {"Vzz_1e21_V_per_m2": 3.69, "asymmetry": 0.58, "isotope": "73Ge", "quadrupole_coupling_size_MHz": 17.5, "highest_NQR_line_MHz": 2.84}}}, "structure": {"cell": {"a": 4.58, "b": 6.081, "c": 9.422}, "sites": [["Ti", "1a", 0, 0, 0], ["Ti", "1a", 0, 0, 0.4653], ["Ti", "1b", 0, 0.5, 0.4956], ["Ti", "1c", 0.5, 0, 0.2672], ["Ti", "1d", 0.5, 0.5, 0.7778], ["Ti", "2g", 0, 0.2281, 0.7361], ["Ti", "2g", 0, 0.2749, 0.2307], ["Ti", "2h", 0.5, 0.2303, 0.5408], ["Ti", "2h", 0.5, 0.2733, 0.0383], ["Ge", "1b", 0, 0.5, 0.9666], ["Ge", "1c", 0.5, 0, 0.8072], ["Ge", "1d", 0.5, 0.5, 0.3036]], "relaxed_in": "r²SCAN", "starting_structure": "a guess, made by putting other elements into another crystal's structure, and relaxing or resizing it with learned potentials"}, "ground_state": {"method": "r²SCAN", "program": "dft", "energy_above_hull_meV_per_atom": 74, "magnetic_order": "ferrimagnetic"}, "notes_on_the_results": {"notes": ["At Ge1, Ge2 and Ge3, a coarser mesh of k-points may change the gradient by up to a quarter, or by 0.04 × 10²¹ V/m² where it is small.", "Where the asymmetry is near 1, Vzz's sign and axis say little.", "The remaining notes are on the crystal's structure and ground state.", "The crystal's relaxation moved far from the starting structure.", "DFT often gives a metal weak moments that the real one lacks, so this one's may not be real."]}, "run_times": {"this_property": ["r²SCAN single point with electric field gradients, 2 runs (16 atoms, spin-polarised): 3.4 min (336 k-points) and 5.6 min (700 k-points) on 16 vCPUs (AMD EPYC)."]}}